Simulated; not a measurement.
{"material": "amorphous Nb₀.₅Y₀.₅O₁.₇₁N₀.₁₉ on AlGaAs₂", "family": "amorphous insulators on silicon, germanium and other cubic channels", "design": {"channel": "AlGaAs2", "host": "Y", "guest": "Nb", "share": 0.5, "nitrogen": 0.1}, "what": "one cell of amorphous Nb₀.₅Y₀.₅O₁.₇₁N₀.₁₉", "formula": "Nb17Y17N6O59", "method": "Quenched from the melt with the learned potential PET-MAD, which also gave the vibrations, and relaxed with its cell in r²SCAN (our DFT code). The gap with vibrations is from one snapshot, so its difference from the gap at rest is noisy. A gap is at Γ. It passes over one filled level for every 20 anions, and up to as many empty ones that are spread over fewer than ten atoms. The optical permittivity is from r²SCAN in VASP.", "check_against_measurements": {"summary": "This method failed its check, against internal photoemission from one group on 12 channels and photoemission from seven groups on silicon. Between channels, a change in the insulator's conduction edge over the channel's valence edge was 0.68 eV off (root mean square), where 0.5 was allowed and predicting no change gives 0.70. A change of insulator was 0.69 eV off for electrons, against 0.64, and 0.87 for holes, against 0.92. Without silica, both were about twice as far off as predicting no change. Against internal photoemission, the conduction edges of insulators other than silica lay 0.5 eV too low on silicon, on average, and 0.5 eV too high on germanium. Barriers for holes were 0.7 eV too high on average, and Al₂O₃'s and HfO₂'s on silicon 0.9 to 2.3 eV too high. Nine of the alloy channels weren't compared, SiGe among them. The channel's gap, which the barrier for electrons subtracts, is unchecked, as are the density, the permittivity and the bonds.", "properties": {}}, "caveats": ["By our own rule, a cell is partly crystallised if its cations' strongest Bragg peak is over half a perfect crystal's. Glassy ones have 0.15 to 0.4 of it, and some lie between.", "The hybrid's gaps of these glasses can miss those of real films by about 2 eV either way. Silica's is 9.9 eV against a measured 8.9 (Afanas'ev and Stesmans, 2000)."], "quench_ps": 13.8, "partly_crystallised": false, "gap_ev": {"r2scan": 3.439, "hse06": 4.337, "dielectric_dependent_pbe0": 4.982, "dielectric_dependent_pbe0_with_vibrations": 4.968}, "cations": {"Nb": {"anions_around": 5.647, "median_bond_angstrom": 1.964}, "Y": {"anions_around": 6.882, "median_bond_angstrom": 2.316}}, "largest_force_left_ev_angstrom": 0.273, "structure_from_learned_potential": {"lattice_angstrom": [[11.619, 0.0, 0.0], [0.0, 11.619, 0.0], [0.0, 0.0, 11.619]], "sites_fractional": [["O", 0.217, 0.0063, 0.6756], ["O", 0.5969, 0.4552, 0.5297], ["O", 0.6941, 0.2849, 0.8486], ["Nb", 0.4618, 0.5307, 0.0967], ["Nb", 0.5001, 0.5078, 0.6414], ["O", 0.9711, 0.3923, 0.8047], ["Y", 0.995, 0.7775, 0.1258], ["Nb", 0.8697, 0.0341, 0.0483], ["O", 0.6023, 0.5708, 0.0189], ["O", 0.8731, 0.7134, 0.7878], ["Y", 0.3467, 0.5304, 0.372], ["N", 0.2187, 0.6402, 0.2798], ["O", 0.0175, 0.7864, 0.3152], ["Nb", 0.1662, 0.7563, 0.3779], ["O", 0.889, 0.1677, 0.1317], ["O", 0.8768, 0.4692, 0.387], ["O", 0.8882, 0.929, 0.1987], ["Y", 0.8011, 0.9114, 0.7944], ["O", 0.258, 0.2155, 0.2374], ["O", 0.9958, 0.5849, 0.175], ["Nb", 0.1149, 0.3632, 0.8877], ["Y", 0.3846, 0.0316, 0.5813], ["O", 0.6688, 0.8544, 0.3329], ["O", 0.0673, 0.5036, 0.9564], ["O", 0.8142, 0.3077, 0.6197], ["O", 0.3394, 0.5562, 0.0061], ["N", 0.2138, 0.3886, 0.7549], ["O", 0.2039, 0.3414, 0.0355], ["Nb", 0.6038, 0.1591, 0.7948], ["O", 0.3115, 0.0647, 0.4011], ["Y", 0.5129, 0.9504, 0.0455], ["O", 0.7955, 0.4087, 0.1502], ["Nb", 0.9596, 0.5727, 0.814], ["O", 0.4376, 0.9054, 0.2351], ["Nb", 0.2788, 0.0314, 0.2471], ["Y", 0.8748, 0.2315, 0.7665], ["Y", 0.1688, 0.5131, 0.1235], ["Y", 0.9668, 0.7473, 0.596], ["O", 0.2113, 0.4182, 0.4482], ["Nb", 0.4795, 0.8382, 0.3816], ["O", 0.3633, 0.4355, 0.2083], ["O", 0.6158, 0.8349, 0.8732], ["Y", 0.1665, 0.517, 0.6099], ["Y", 0.1403, 0.0568, 0.8701], ["Nb", 0.9169, 0.4599, 0.2365], ["Y", 0.0727, 0.2015, 0.1285], ["O", 0.6782, 0.8387, 0.652], ["O", 0.521, 0.9582, 0.4695], ["O", 0.8, 0.6688, 0.5264], ["O", 0.5196, 0.3707, 0.0611], ["O", 0.84, 0.0757, 0.8967], ["O", 0.4752, 0.1592, 0.6937], ["N", 0.5805, 0.6244, 0.7148], ["O", 0.8269, 0.537, 0.921], ["O", 0.2894, 0.1865, 0.8609], ["O", 0.0467, 0.3627, 0.2265], ["Y", 0.7927, 0.4679, 0.5517], ["Nb", 0.3006, 0.7631, 0.1462], ["O", 0.178, 0.8736, 0.8645], ["O", 0.049, 0.2207, 0.9336], ["Y", 0.1899, 0.2337, 0.416], ["O", 0.6118, 0.7954, 0.0958], ["N", 0.2142, 0.8743, 0.2324], ["O", 0.459, 0.3817, 0.7436], ["O", 0.0447, 0.1178, 0.4866], ["O", 0.7107, 0.0723, 0.7228], ["O", 0.9586, 0.546, 0.6481], ["O", 0.0369, 0.015, 0.0323], ["O", 0.3628, 0.0734, 0.1075], ["O", 0.5625, 0.7157, 0.4546], ["O", 0.361, 0.5537, 0.5694], ["O", 0.9644, 0.9148, 0.6925], ["O", 0.4365, 0.6547, 0.2102], ["O", 0.0309, 0.1276, 0.7287], ["O", 0.8128, 0.7132, 0.1509], ["O", 0.3301, 0.799, 0.4309], ["O", 0.8446, 0.8877, 0.4812], ["Nb", 0.2227, 0.727, 0.8843], ["Y", 0.7346, 0.6984, 0.9649], ["O", 0.1106, 0.0705, 0.2641], ["O", 0.5444, 0.0922, 0.9225], ["O", 0.3696, 0.8276, 0.0169], ["N", 0.1724, 0.708, 0.0495], ["Nb", 0.7109, 0.7968, 0.5033], ["O", 0.3746, 0.7077, 0.8167], ["Nb", 0.3305, 0.2741, 0.7311], ["Nb", 0.5158, 0.7717, 0.7596], ["Y", 0.6995, 0.409, 0.9931], ["Nb", 0.0719, 0.0168, 0.6132], ["N", 0.114, 0.6469, 0.7854], ["O", 0.4449, 0.8819, 0.675], ["O", 0.0869, 0.8904, 0.4991], ["O", 0.701, 0.0002, 0.1071], ["Nb", 0.7312, 0.8504, 0.185], ["O", 0.2871, 0.2171, 0.5861], ["O", 0.8497, 0.8582, 0.9823], ["Y", 0.3656, 0.2653, 0.0927], ["Y", 0.9759, 0.9706, 0.361], ["O", 0.1208, 0.6669, 0.5096]]}, "structure_after_r2scan": {"lattice_angstrom": [[10.962, 0.355, -0.145], [0.355, 11.602, 0.371], [-0.145, 0.371, 11.768]], "sites_fractional": [["O", 0.1836, 0.0242, 0.6579], ["O", 0.5868, 0.5049, 0.475], ["O", 0.6942, 0.2849, 0.8909], ["Nb", 0.4858, 0.4914, 0.1171], ["Nb", 0.561, 0.4595, 0.6272], ["O", 0.9806, 0.4098, 0.7585], ["Y", 0.0218, 0.7591, 0.1499], ["Nb", 0.8718, 0.0418, 0.0293], ["O", 0.628, 0.5422, 0.0491], ["O", 0.8531, 0.7176, 0.8341], ["Y", 0.3527, 0.4908, 0.3801], ["N", 0.2183, 0.6267, 0.2905], ["O", 0.0074, 0.7794, 0.3298], ["Nb", 0.166, 0.7331, 0.3921], ["O", 0.8694, 0.1919, 0.0881], ["O", 0.9036, 0.4982, 0.4366], ["O", 0.9139, 0.9345, 0.1701], ["Y", 0.7859, 0.9187, 0.7997], ["O", 0.2807, 0.1806, 0.2358], ["O", 0.0138, 0.563, 0.1883], ["Nb", 0.1379, 0.346, 0.8556], ["Y", 0.3679, 0.0352, 0.5888], ["O", 0.749, 0.91, 0.3293], ["O", 0.0857, 0.4803, 0.9403], ["O", 0.7117, 0.3781, 0.6552], ["O", 0.3675, 0.5053, 0.0091], ["N", 0.2093, 0.4103, 0.7139], ["O", 0.2235, 0.3041, 0.0192], ["Nb", 0.5686, 0.1989, 0.8198], ["O", 0.325, 0.9991, 0.4047], ["Y", 0.5072, 0.939, 0.0106], ["O", 0.8181, 0.4175, 0.2221], ["Nb", 0.9532, 0.5738, 0.8286], ["O", 0.4421, 0.8644, 0.2638], ["Nb", 0.279, 0.0015, 0.2471], ["Y", 0.8496, 0.2653, 0.772], ["Y", 0.186, 0.4828, 0.1086], ["Y", 0.0078, 0.7622, 0.6343], ["O", 0.1509, 0.4128, 0.4183], ["Nb", 0.4667, 0.8444, 0.4191], ["O", 0.3594, 0.4032, 0.2218], ["O", 0.5973, 0.8212, 0.865], ["Y", 0.0607, 0.474, 0.5758], ["Y", 0.0944, 0.0619, 0.8371], ["Nb", 0.9577, 0.4537, 0.2895], ["Y", 0.0798, 0.1964, 0.1038], ["O", 0.6782, 0.8549, 0.6556], ["O", 0.553, 0.9743, 0.475], ["O", 0.8427, 0.7719, 0.5114], ["O", 0.5618, 0.3349, 0.1144], ["O", 0.8764, 0.0728, 0.8713], ["O", 0.4429, 0.1475, 0.7078], ["N", 0.5892, 0.6105, 0.6807], ["O", 0.8436, 0.5148, 0.9436], ["O", 0.238, 0.2075, 0.8103], ["O", 0.0607, 0.3304, 0.23], ["Y", 0.7556, 0.6071, 0.5219], ["Nb", 0.3158, 0.7367, 0.1603], ["O", 0.1877, 0.8864, 0.8742], ["O", 0.0193, 0.2404, 0.9048], ["Y", 0.171, 0.2286, 0.38], ["O", 0.6116, 0.8021, 0.1081], ["N", 0.2071, 0.8512, 0.2264], ["O", 0.483, 0.3494, 0.7555], ["O", 0.0224, 0.1302, 0.4497], ["O", 0.6799, 0.1006, 0.757], ["O", 0.9125, 0.5948, 0.6586], ["O", 0.049, 0.0332, 0.0239], ["O", 0.3697, 0.0351, 0.1118], ["O", 0.6113, 0.7544, 0.4466], ["O", 0.3992, 0.4121, 0.5587], ["O", 0.9651, 0.9296, 0.7119], ["O", 0.4459, 0.6126, 0.2208], ["O", 0.9831, 0.163, 0.6816], ["O", 0.8285, 0.7236, 0.1509], ["O", 0.3331, 0.7566, 0.4547], ["O", 0.8385, 0.008, 0.5158], ["Nb", 0.2283, 0.7337, 0.8935], ["Y", 0.7334, 0.6885, 0.9867], ["O", 0.1072, 0.063, 0.257], ["O", 0.4986, 0.134, 0.9478], ["O", 0.3789, 0.8024, 0.0269], ["N", 0.1903, 0.6812, 0.0545], ["Nb", 0.7218, 0.8997, 0.5059], ["O", 0.3816, 0.7042, 0.8131], ["Nb", 0.3289, 0.2969, 0.673], ["Nb", 0.52, 0.7538, 0.735], ["Y", 0.7483, 0.3709, 0.0495], ["Nb", 0.0269, 0.0389, 0.589], ["N", 0.0988, 0.67, 0.8072], ["O", 0.4342, 0.8534, 0.628], ["O", 0.0727, 0.8952, 0.5024], ["O", 0.6894, 0.0191, 0.0988], ["Nb", 0.7419, 0.8711, 0.1751], ["O", 0.2805, 0.2169, 0.5438], ["O", 0.8134, 0.8841, 0.9855], ["Y", 0.3991, 0.2287, 0.0991], ["Y", 0.9569, 0.9692, 0.3504], ["O", 0.1248, 0.6448, 0.5269]]}, "run_times": ["r²SCAN and HSE06 on the channel's crystal in our DFT code (8 atoms): 41 s on 16 vCPUs (AMD EPYC).", "melt, quench and vibrations of the glass with PET-MAD, 6 runs (99 atoms): 1,656 to 3,267 s each on 4 vCPUs (AMD EPYC).", "r²SCAN relaxation of the glass in our DFT code, 6 runs (99 atoms): 288 to 817 s each on 16 vCPUs (AMD EPYC, Intel Xeon).", "levels of the glass in our DFT code, once with HSE06 and twice with dielectric-dependent PBE0, 6 runs (99 atoms): 209 to 540 s each on 16 vCPUs (AMD EPYC, Intel Xeon).", "melt and quench of the insulator on the channel with PET-MAD, 10 runs (227 atoms): 966 to 1,343 s each on 16 vCPUs (AMD EPYC).", "r²SCAN relaxation of the stack in our DFT code, 10 runs (227 atoms): 185 to 435 s each on 16 vCPUs (AMD EPYC, Intel Xeon)."]}